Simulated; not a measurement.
{"formula": "Mg2NiCuGa4", "space_group": "Amm2", "property": "relaxed structure and formation energy", "method": {"name": "r²SCAN", "program": "dft", "known_error": "On alloys and other crystals with few anions or none in our tests, it missed measured formation enthalpies by 0.05 eV per atom and volumes by 1.5% on average. Its competing phases and elements may have used any of our builds. Put on one zero, their energies agreed within 0.13 meV per atom in nine of ten, but about one magnetic run in fifty ended in another state."}, "notes": ["A learned potential took the relaxation's first steps, and DFT finished it. No distortion of lower symmetry was looked for, except any that an order of spins or orbitals brings, so the crystal may be unstable against one.", "The hull is built from a list of measured and predicted phases of these elements, in the same method. Most of those were relaxed by a learned potential and then loosely by DFT, which in a few left the potential's cell as it was.", "In our tests the cohesive energies of 22 transition metals missed by 0.4 eV per atom on average, and a compound carries its elements' errors in proportion.", "The states at the Fermi level are averaged over about 0.1 eV.", "A label such as Mg1 counts that element's sites, in the structure's order.", "Our list of phases has no other structure of this formula, so none was compared."], "values": {"formation_energy_eV_per_atom": -0.265, "energy_above_hull_meV_per_atom": 2, "cohesive_energy_eV_per_atom": 3.18, "band_gap_eV": 0.0, "states_at_fermi_level_per_eV_per_atom": 0.25, "unenhanced_sommerfeld_coefficient_mJ_per_K2_per_mol_of_atoms": 0.58, "density_g_per_cm3": 6.01, "volume_Å3_per_atom": 15.53, "magnetic_order": "none", "dimensions_of_bonding": 3, "is_polar": true, "nearest_neighbours_Å": {"Ni–Ga": 2.43, "Cu–Ga": 2.48, "Mg–Ni": 2.62, "Mg–Cu": 2.63}, "neighbours": {"Mg1": "3 Ni (1 at 2.62 and 2 at 2.80 Å) and 10 Ga (4 at 2.92, 2 at 2.98 and 4 at 3.05 Å)", "Mg2": "3 Cu (1 at 2.63 and 2 at 2.79 Å) and 10 Ga (4 at 2.96, 2 at 2.99 and 4 at 3.09 Å)", "Ni": "6 Ga (2 at 2.43 and 4 at 2.47 Å) and 3 Mg (1 at 2.62 and 2 at 2.80 Å)", "Cu": "6 Ga (2 at 2.48 and 4 at 2.50 Å) and 3 Mg (1 at 2.63 and 2 at 2.79 Å)", "Ga1": "2 Ni at 2.47 Å, 1 Cu at 2.48 Å, 4 Ga (1 at 2.62, 1 at 2.69 and 2 at 2.91 Å) and 5 Mg (2 at 2.96, 1 at 2.98 and 2 at 3.05 Å)", "Ga2": "1 Ni at 2.43 Å, 2 Cu at 2.50 Å, 4 Ga (1 at 2.69, 1 at 2.74 and 2 at 2.91 Å) and 5 Mg (2 at 2.92, 1 at 2.99 and 2 at 3.09 Å)"}, "shortest_distances_of_other_pairs_Å": {"Mg–Mg": 3.64, "Ni–Ni": 3.96, "Cu–Cu": 3.96, "Ni–Cu": 3.99}, "lowest_mixture_of_other_formulas": [{"formula": "MgCuGa", "space_group": "Cmcm", "share_of_atoms": 0.375, "formation_energy_eV_per_atom": -0.224, "structure_is_from": "our own calculations"}, {"formula": "Ni2Ga3", "space_group": "P-3m1", "share_of_atoms": 0.312, "formation_energy_eV_per_atom": -0.426, "structure_is_from": "the Materials Project"}, {"formula": "MgGa2", "space_group": "P6_3/mmc", "share_of_atoms": 0.188, "formation_energy_eV_per_atom": -0.149, "structure_is_from": "the Materials Project"}, {"formula": "MgGa", "space_group": "Cmcm", "share_of_atoms": 0.125, "formation_energy_eV_per_atom": -0.173, "structure_is_by_analogy": true}], "energy_above_that_mixture_meV_per_atom": 2}, "structure": {"cell": {"a": 6.828, "b": 3.955, "c": 9.201}, "sites": [["Mg", "2a", 0, 0, 0], ["Mg", "2b", 0.5, 0, 0.1385], ["Ni", "2a", 0, 0, 0.2847], ["Cu", "2b", 0.5, 0, 0.8524], ["Ga", "4c", 0.1921, 0, 0.7091], ["Ga", "4c", 0.2993, 0, 0.4276]], "relaxed_in": "r²SCAN", "before_relaxation": {"source": "a calculated one from the Open Quantum Materials Database", "space_group": "Amm2", "cell": {"a": 7.005, "b": 3.952, "c": 9.196}, "sites": [["Mg", "2a", 0, 0, 0], ["Mg", "2b", 0.5, 0, 0.1312], ["Ni", "2a", 0, 0, 0.2848], ["Cu", "2b", 0.5, 0, 0.8457], ["Ga", "4c", 0.192, 0, 0.7071], ["Ga", "4c", 0.2978, 0, 0.4239]]}}, "notes_on_the_results": {"notes": ["The formation energy is relative to hcp Mg, ferromagnetic fcc Ni, fcc Cu and α-Ga.", "The relaxed crystal is itself among the listed phases, one from OQMD.", "No lower state came from starting with parallel or opposed spins."]}, "run_times": {"relaxation_and_ground_state": ["The learned potential PET-OMat, first guess at the structure, which DFT may not use (8 atoms): 9 s on 4 vCPUs (AMD EPYC).", "r²SCAN single point, 7 runs (8 atoms): from 13 s (288 k-points, light settings) to 24 s (800 k-points) on 4 vCPUs (AMD EPYC), summing to 2.0 min.", "r²SCAN single point, 4 runs (16 atoms, spin-polarised, light settings): from 24 s (144 k-points) to 35 s (162 k-points) on 16 vCPUs (AMD EPYC), summing to 1.8 min.", "r²SCAN relaxation, 2 runs (8 atoms): 12 s (288 k-points, 6 steps) and 16 s (800 k-points, 4 steps) on 16 vCPUs (AMD EPYC).", "r²SCAN single point with band energies (8 atoms, 400 k-points, bands at 295 k-points): 18 s on 16 vCPUs (AMD EPYC).", "Together these used 50 vCPU-minutes."]}}